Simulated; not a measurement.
{"formula": "Ru2AlGe", "space_group": "Pmma", "property": "optical response and colour of a metal", "method": {"name": "r²SCAN", "program": "dft", "known_error": "In our tests on 21 metals, its reflectance near 633 nm missed the measured one by 4 percentage points in the median, but by 19 to 28 in copper, TiN and AuAl₂, and in an earlier test by 38 in VN."}, "notes": ["The spectrum is that of independent particles, without local fields or spin–orbit coupling. The free electrons' damping isn't calculated, but taken as 0.1 eV. The transitions between bands are smeared by 0.1 eV, and their lifetimes, which would smooth peaks and dips, are left out.", "A reflectance is a flat surface's at normal incidence, and the colour is that of its mirror reflection in daylight. They and ε are means over polarisations. The film is free-standing and has that mean ε, and the sunlight is AM1.5G. The sphere is far smaller than the wavelength, and a value for a range is a mean over photon energy. The dip is the lowest clear local minimum from 390 to 750 nm, and its place is only rough.", "The lowest plasmon is taken as the first energy at which ε₁ rises through zero with an ε₂ under 2, or under 5 if that zero is sharp. The strongest peak of energy loss can lie far higher."], "values": {"unscreened_plasma_energy_of_free_electrons_eV": 6.21, "least_unscreened_plasma_energy_over_polarisations_eV": 5.6, "polarisation_of_plasmon_and_onset": "along b", "lowest_plasmon_eV": 1.69, "interband_onset_eV": null, "width_of_clear_window_above_plasmon_eV": 0.0, "reflectance_percent": {"450 nm": 45, "550 nm": 37, "633 nm": 29, "650 nm": 27}, "permittivity_at_633_nm": {"ε1": 6.3, "ε2": 6.3}, "dip_in_reflectance": {"wavelength_nm": 700, "reflectance_percent": 23}, "interband_ε2": {"0.5 eV": 27, "0.75 eV": 8.2, "1 eV": 3.9, "1.25 eV": 2.4, "1.5 eV": 2.3, "2 eV": 6.2, "3 eV": 15, "5 eV": 6.8}, "colour_CIELAB": {"L*": 66, "a*": -4, "b*": -10, "C*": 11}, "sunlight_absorbed_by_an_opaque_piece_percent": 43, "daylight_through_a_10_nm_film_percent": 40, "width_of_hyperbolic_range_eV": 0.0, "absorption_of_a_small_sphere_in_water_um2_per_um3": {"400 to 700 nm": 11, "700 to 1350 nm": 14}, "mean_interband_ε2_from_800_to_2500_nm": 6.5}, "structure": {"cell": {"a": 4.217, "b": 2.995, "c": 8.469}, "sites": [["Ru", "2e", 0.25, 0, 0.1182], ["Ru", "2e", 0.25, 0, 0.629], ["Al", "2f", 0.25, 0.5, 0.3798], ["Ge", "2f", 0.25, 0.5, 0.8669]], "relaxed_in": "r²SCAN", "starting_structure": "a calculated one from the Alexandria database"}, "ground_state": {"method": "r²SCAN", "program": "dft", "energy_above_hull_meV_per_atom": 6, "magnetic_order": "none"}, "notes_on_the_results": {"notes": ["The free electrons' plasma energy is 6.21 eV (6.5 along a, 6.5 along b and 5.6 along c). The plasmon is given for light polarised along b, where the crystal conducts best. With the transitions between bands, the lowest plasmon lies at 1.69 eV, where that polarisation's ε₁ rises through zero and ε₂, with the free electrons' part, is 3.9. With such a loss a zero counts only if its width is under a fifth of its energy, and this one's width is 0.30 eV, which depends on the assumed damping. By axis, the lowest plasmons are: 1.69 eV along a, 1.69 eV along b and 1.62 eV along c.", "Up to 8 eV, the mean ε₂ of the transitions between bands has local peaks of 16 at 2.8 eV and 11 at 6.9 eV. For light polarised along b, the ε₂ of the transitions between bands is already over 1 at 0.3 eV, the lowest energy that is looked at, so no onset is given. It is over 1 at the plasmon, so no clear window, in which it would stay under 1, opens there.", "Between 0.5 and 5 eV, a small sphere of it in water absorbs with its most prominent peak at 1.55 eV, where its cross-section for each volume is 44 μm² per μm³ and ε is −4.1 + 3.4i for the polarisation that absorbs most. By 5 eV that cross-section has risen further, to 61. The sphere's plasmon needs ε₁ near −3.5 and a small ε₂.", "From 7.33 eV to 7.60 eV, ε₁ is negative for one polarisation and positive for another, and that is the widest of several such stretches. But to count as hyperbolic it has to be larger in size than ε₂ in both, and no such range is 0.05 eV wide. Within that stretch it comes nearest at 7.44 eV, where ε is −0.31 + 9.6i along a, 1.4 + 9.6i along b and 0.32 + 10i along c."]}, "run_times": {"this_property": ["r²SCAN single point with independent-particle optics (8 atoms, 560 k-points, 280-point k-mesh for the optics, 104 bands, k·p interpolation between the k-points): 1.7 min on 4 vCPUs (Intel Xeon)."]}}